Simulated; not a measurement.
{"formula": "LaRuRhP2", "space_group": "I-4m2", "property": "optical response and colour of a metal", "method": {"name": "r²SCAN", "program": "dft", "known_error": "In our tests on 21 metals, its reflectance near 633 nm missed the measured one by 4 percentage points in the median, but by 19 to 28 in copper, TiN and AuAl₂, and in an earlier test by 38 in VN."}, "notes": ["The spectrum is that of independent particles, without local fields or spin–orbit coupling. The free electrons' damping isn't calculated, but taken as 0.1 eV. The transitions between bands are smeared by 0.1 eV, and their lifetimes, which would smooth peaks and dips, are left out.", "A reflectance is a flat surface's at normal incidence, and the colour is that of its mirror reflection in daylight. They and ε are means over polarisations. The film is free-standing and has that mean ε, and the sunlight is AM1.5G. The sphere is far smaller than the wavelength, and a value for a range is a mean over photon energy. The dip is the lowest clear local minimum from 390 to 750 nm, and its place is only rough.", "r²SCAN misplaces the f levels of La, so the transitions from or to them are unreliable.", "The lowest plasmon is taken as the first energy at which ε₁ rises through zero with an ε₂ under 2, or under 5 if that zero is sharp. The strongest peak of energy loss can lie far higher. Over 8 eV ε₁ often grazes zero, so the plasmon can be many eV wide, and another zero could have counted. Its energy hasn't been tested against measurement."], "values": {"unscreened_plasma_energy_of_free_electrons_eV": 3.95, "least_unscreened_plasma_energy_over_polarisations_eV": 3.81, "polarisation_of_plasmon_and_onset": "none, as they are those of the mean ε", "lowest_plasmon_eV": 16.82, "interband_onset_eV": null, "reflectance_percent": {"450 nm": 48, "550 nm": 45, "633 nm": 49, "650 nm": 48}, "permittivity_at_633_nm": {"ε1": 4.2, "ε2": 17}, "dip_in_reflectance": {"wavelength_nm": 530, "reflectance_percent": 44}, "interband_ε2": {"0.5 eV": 48, "0.75 eV": 24, "1 eV": 19, "1.25 eV": 17, "1.5 eV": 15, "2 eV": 16, "3 eV": 12, "5 eV": 9.6}, "colour_CIELAB": {"L*": 73, "a*": 3, "b*": -1, "C*": 4}, "sunlight_absorbed_by_an_opaque_piece_percent": 49, "daylight_through_a_10_nm_film_percent": 29, "width_of_hyperbolic_range_eV": 0.0, "absorption_of_a_small_sphere_in_water_um2_per_um3": {"400 to 700 nm": 16, "700 to 1350 nm": 7.1}, "mean_interband_ε2_from_800_to_2500_nm": 22}, "structure": {"cell": {"a": 3.947, "c": 11.49}, "sites": [["La", "2a", 0, 0, 0], ["Ru", "2c", 0, 0.5, 0.25], ["Rh", "2d", 0, 0.5, 0.75], ["P", "4e", 0, 0, 0.3576]], "relaxed_in": "r²SCAN", "starting_structure": "a calculated one from the Alexandria database"}, "ground_state": {"method": "r²SCAN", "program": "dft", "energy_above_hull_meV_per_atom": 5, "magnetic_order": "none"}, "notes_on_the_results": {"notes": ["The free electrons' plasma energy is 3.95 eV (3.8 across c and 4.2 along c). The mean ε₁ first rises through zero at 1.17 eV, but with an ε₂ of 18 that is too damped to count as a plasmon. The lowest zero that is sharp, or has little loss, is the plasmon at 16.82 eV.", "Up to 8 eV, the mean ε₂ of the transitions between bands has local peaks of 18 at 2.6 eV and 11 at 4.8 eV. It is already over 1 at 0.3 eV, the lowest energy that is looked at, so no onset is given. A clear window, in which it stays under 1 just above the plasmon, is looked for only where the plasmon lies under 5 eV.", "At 633 nm, by axis, ε is 7.3 + 19i across c and −1.9 + 12i along c.", "Between 0.5 and 5 eV, a small sphere of it in water absorbs with its most prominent peak at 4.40 eV, where its cross-section for each volume is 36 μm² per μm³ and ε is 1.4 + 8.0i for the polarisation that absorbs most. By 5 eV that cross-section has risen further, to 45. The sphere's plasmon needs ε₁ near −3.5 and a small ε₂.", "From 0.77 eV to 2.40 eV, ε₁ is negative for one polarisation and positive for another, and that is the widest of several such stretches. But to count as hyperbolic it has to be larger in size than ε₂ in both, and no such range is 0.05 eV wide. Within that stretch it comes nearest at 1.41 eV, where ε is 6.2 + 19i across c and −3.9 + 12i along c."]}, "run_times": {"this_property": ["r²SCAN single point with independent-particle optics (5 atoms, 800 k-points, 400-point k-mesh for the optics, 77 bands, k·p interpolation between the k-points): 58 s on 4 vCPUs (AMD EPYC)."]}}